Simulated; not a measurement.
{"formula": "CaSn4", "space_group": "Imma", "property": "Bader charges", "method": {"name": "r²SCAN, with Bader's analysis of the density", "program": "our DFT code", "known_error": "In our tests on over 100 crystals, our DFT code's and VASP's mean charges of an element differed by 0.01 e in the median, and by about 0.3 e at most, in perchlorates, where our DFT code's match a calculation with all the electrons."}, "notes": ["Sites are numbered by element in the order of the structure's list, and are given only where an element's atoms differ by 0.05 e or more.", "A Bader charge is not an oxidation state: in a salt it's usually smaller, and in an alloy it also counts how the atoms share the space.", "Our own script averages the atoms' charges, and gives any maximum of the density on a bond between two like atoms of a non-metal or metalloid to those atoms.", "Electrons between the atoms, as in an electride, count as an atom's unless the density has a maximum there.", "The values leave out spin–orbit coupling.", "The remaining notes are on the crystal's structure and ground state.", "r²SCAN puts grey tin, the reference for Sn, about 0.1 eV per atom too far below white tin, the metal (against the real difference in Mehl et al., arXiv:2010.07168). So a metal's formation energy can be about 0.1 eV too high for each Sn atom, as our fit to measured intermetallics also finds, with a wide scatter. That changes its energy above the hull only where elemental Sn is a competing phase."], "caution": "The crystal's structure or ground state is in some doubt; see the notes after the results.", "structure": {"cell": {"a": 4.783, "b": 6.715, "c": 17.099}, "sites": [["Ca", "4e", 0, 0.25, 0.3855], ["Sn", "4a", 0, 0, 0], ["Sn", "4e", 0, 0.25, 0.5869], ["Sn", "8h", 0, 0.031, 0.8075]], "relaxed_in": "r²SCAN", "starting_structure": "a calculated one from the Alexandria database"}, "values": {"mean_charges_e": {"Ca": 1.36, "Sn": -0.34}, "charges_of_unlike_sites_e": {"Sn1": -0.35, "Sn2": -0.3, "Sn3": -0.36}, "mean_basin_volumes_Å3": {"Ca": 15.2, "Sn": 30.5}}, "ground_state": {"method": "r²SCAN", "program": "our DFT code", "energy_above_hull_meV_per_atom": 104, "magnetic_order": "none"}, "notes_on_the_results": {"notes": ["The remaining notes are on the crystal's structure and ground state.", "Another structure of this formula, one built by analogy in space group Cmcm, lies 27 meV per atom below the crystal."]}, "run_times": {"this_property": ["Our DFT code, r²SCAN single point with Bader charges (10 atoms, 432 k-points): 7 s on 16 vCPUs (AMD EPYC)."]}}